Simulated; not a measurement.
{"formula": "KMnCl3·2H2O", "space_group": "P-1", "property": "phonon spectrum", "method": {"name": "harmonic phonons by finite displacements in r²SCAN+U", "program": "The DFT code for the forces and phonopy 4.13 for the interpolation, with our own scripts for the force constants and sums", "known_error": "In our tests of r²SCAN on magnetic insulators, mostly with a U, the highest optical frequency at Γ, without any longitudinal shift, was typically 1% from the measured one and at worst 35% (17 crystals), and the entropy, which lacks the spins' part, up to 22% too low (4)."}, "notes": ["The force constants are from frozen waves at 8 distinct wavevectors, on a superlattice that is at least 12 Å across.", "The LO–TO splitting is from Born charges and ε∞ found by perturbation theory with PBEsol+U, on the crystal as relaxed in PBEsol+U, with a U of 3.9 eV on Mn, so the longitudinal modes and the highest frequency are less sure than the rest.", "The optical frequencies at Γ are without the shift of the longitudinal modes.", "The sums over the modes are given whether or not the crystal survives to each temperature, and leave out anharmonicity, thermal expansion and the spins' part.", "An instability between the calculated wavevectors could be missed, as could a weak one to a uniform strain.", "The Debye temperature is that of a Debye spectrum with the same mean frequency, and can lie far from the usual one, which rests on the sound waves.", "The dispersion's lines are in the reciprocal axes of the conventional cell, and run from Γ up to the wave that doubles the primitive cell. A point with * is interpolated, which is least sure for the lowest branches, and can make a real mode imaginary. At ζ = 0 the longitudinal modes have their shift for that direction.", "Wavevectors q are in the reciprocal axes of the conventional cell.", "The remaining notes are on the crystal's structure and ground state.", "In our tests on five chlorides and bromides, the gap in r²SCAN with a U was up to 1.5 eV too narrow.", "r²SCAN+U can choose the wrong magnetic order, or give one to a crystal that really has none."], "caution": "Some of these results are doubtful; see the notes after them.", "structure": {"cell": {"a": 6.412, "b": 6.916, "c": 9.269, "alpha": 69.12, "beta": 88.93, "gamma": 67.57}, "sites": [["K", "2i", 0.0824, 0.1414, 0.1967], ["Mn", "2i", 0.3792, 0.4673, 0.3248], ["O", "2i", 0.267, 0.2149, 0.4808], ["O", "2i", 0.4691, 0.7384, 0.166], ["H", "2i", 0.1056, 0.2653, 0.4927], ["H", "2i", 0.3452, 0.0938, 0.5805], ["H", "2i", 0.3753, 0.2775, 0.8131], ["H", "2i", 0.4537, 0.7529, 0.0573], ["Cl", "2i", 0.0027, 0.3442, 0.8341], ["Cl", "2i", 0.243, 0.7037, 0.4978], ["Cl", "2i", 0.4404, 0.7993, 0.812]], "relaxed_in": "r²SCAN+U (U = 1.7 eV on Mn)", "starting_structure": "a measured one from the Crystallography Open Database"}, "values": {"has_imaginary_modes": null, "highest_frequency_cm-1": 3591, "optical_frequencies_at_gamma_cm-1": [40, 61, 65, 67, 68, 76, 77, 79, 87, 95, 107, 108, 112, 125, 126, 126, 131, 139, 145, 147, 148, 160, 161, 168, 171, 180, 185, 192, 196, 202, 206, 223, 225, 229, 241, 310, 321, 345, 355, 422, 474, 478, 530, 557, 585, 616, 620, 655, 666, 684, 711, 1630, 1640, 1644, 1644, 3463, 3470, 3508, 3518, 3539, 3539, 3558, 3560], "highest_longitudinal_frequency_at_gamma_cm-1": 3591, "frequencies_at_zone_boundary_cm-1": {"q = (0, 0, 1/2)": [21, 26, 30, 53, 58, 65, 66, 74, 78, 79, 82, 92, 97, 97, 105, 110, 116, 124, 127, 135, 140, 148, 152, 155, 158, 160, 168, 168, 186, 192, 192, 196, 202, 206, 217, 238, 241, 255, 317, 318, 346, 354, 421, 468, 490, 530, 558, 589, 612, 620, 659, 666, 685, 710, 1634, 1640, 1644, 1645, 3463, 3494, 3509, 3520, 3539, 3545, 3556, 3564], "q = (0, 1/2, 0)": [29, 43, 49, 58, 60, 64, 72, 73, 83, 86, 88, 97, 101, 102, 108, 113, 124, 128, 128, 130, 140, 140, 150, 151, 156, 159, 167, 176, 182, 183, 189, 196, 206, 209, 223, 227, 239, 241, 314, 321, 343, 360, 430, 474, 474, 521, 585, 595, 611, 620, 661, 670, 692, 717, 1628, 1642, 1643, 1645, 3465, 3470, 3512, 3514, 3539, 3540, 3554, 3568], "q = (1/2, 0, 0)": [35, 49, 58, 64, 69, 79, 81, 86, 89, 93, 95, 100, 102, 105, 108, 112, 119, 121, 126, 130, 142, 142, 147, 150, 150, 157, 159, 168, 180, 186, 191, 193, 211, 219, 228, 231, 242, 250, 303, 311, 347, 354, 425, 465, 473, 517, 574, 590, 611, 614, 661, 666, 680, 711, 1627, 1641, 1646, 1648, 3463, 3469, 3517, 3524, 3542, 3548, 3557, 3576], "q = (0, 1/2, 1/2)": [38, 39, 46, 55, 60, 60, 64, 73, 83, 87, 90, 93, 99, 102, 116, 116, 123, 124, 132, 132, 140, 146, 151, 153, 156, 159, 162, 174, 183, 192, 194, 201, 205, 207, 209, 232, 234, 239, 314, 318, 348, 358, 432, 469, 479, 520, 587, 598, 611, 616, 663, 669, 693, 715, 1628, 1641, 1644, 1645, 3467, 3469, 3512, 3512, 3539, 3540, 3556, 3566], "q = (1/2, 0, 1/2)": [39, 48, 62, 64, 71, 78, 79, 87, 87, 92, 95, 99, 101, 102, 108, 113, 119, 120, 125, 126, 140, 142, 150, 151, 157, 163, 163, 168, 178, 186, 189, 197, 207, 224, 227, 233, 240, 242, 309, 311, 345, 351, 426, 462, 473, 516, 574, 595, 608, 614, 660, 665, 681, 710, 1628, 1642, 1645, 1649, 3463, 3474, 3514, 3522, 3542, 3548, 3565, 3568], "q = (1/2, 1/2, 1/2)": [40, 47, 60, 62, 66, 75, 81, 83, 89, 100, 101, 102, 104, 111, 114, 115, 119, 120, 129, 134, 141, 142, 149, 151, 154, 155, 157, 160, 174, 179, 190, 197, 213, 220, 228, 229, 232, 243, 301, 311, 346, 358, 420, 461, 472, 529, 570, 588, 618, 622, 667, 670, 685, 714, 1630, 1639, 1646, 1648, 3465, 3468, 3514, 3530, 3543, 3546, 3557, 3564], "q = (1/2, 1/2, 0)": [48, 48, 60, 63, 65, 77, 82, 82, 92, 97, 98, 102, 102, 105, 106, 118, 122, 124, 126, 132, 137, 143, 147, 150, 156, 159, 160, 162, 184, 187, 188, 194, 209, 219, 228, 230, 235, 235, 308, 309, 341, 360, 422, 461, 471, 529, 570, 584, 616, 626, 663, 674, 687, 715, 1632, 1640, 1646, 1647, 3465, 3469, 3514, 3523, 3544, 3552, 3558, 3563]}, "dispersion_cm-1": {"(ζ, 0, 0)": {"ζ = 0": [0, 0, 0, 40, 61, 65, 68, 70, 76, 77, 79, 87, 96, 107, 110, 112, 125, 126, 126, 137, 139, 146, 147, 150, 160, 161, 168, 172, 180, 185, 192, 197, 202, 206, 225, 225, 241, 272, 310, 321, 346, 355, 428, 474, 482, 530, 558, 585, 616, 620, 659, 666, 684, 711, 1631, 1640, 1644, 1647, 3463, 3470, 3508, 3520, 3539, 3556, 3558, 3589], "ζ = 1/4*": [23, 27, 56, 60, 62, 65, 74, 78, 82, 85, 87, 97, 100, 101, 108, 115, 120, 123, 130, 132, 137, 144, 146, 149, 158, 161, 164, 171, 181, 188, 190, 193, 205, 216, 223, 228, 239, 265, 307, 316, 346, 354, 426, 469, 478, 523, 566, 588, 614, 618, 660, 666, 682, 711, 1629, 1641, 1645, 1648, 3463, 3470, 3512, 3523, 3541, 3548, 3560, 3583], "ζ = 1/2": [35, 49, 58, 64, 69, 79, 81, 86, 89, 93, 95, 100, 102, 105, 108, 112, 119, 121, 126, 130, 142, 142, 147, 150, 150, 157, 159, 168, 180, 186, 191, 193, 211, 219, 228, 231, 242, 250, 303, 311, 347, 354, 425, 465, 473, 517, 574, 590, 611, 614, 661, 666, 680, 711, 1627, 1641, 1646, 1648, 3463, 3469, 3517, 3524, 3542, 3548, 3557, 3576]}, "(0, ζ, 0)": {"ζ = 0": [0, 0, 0, 40, 61, 65, 68, 68, 77, 79, 82, 87, 101, 107, 110, 112, 125, 126, 126, 131, 139, 146, 147, 157, 160, 161, 168, 175, 183, 185, 192, 197, 205, 206, 225, 225, 240, 241, 311, 321, 355, 355, 425, 474, 479, 530, 564, 585, 619, 620, 666, 673, 689, 711, 1631, 1640, 1644, 1644, 3463, 3473, 3508, 3518, 3539, 3541, 3558, 3573], "ζ = 1/4*": [20, 24, 41, 50, 58, 62, 66, 73, 80, 82, 87, 91, 100, 106, 109, 114, 117, 125, 133, 134, 134, 148, 151, 154, 156, 162, 166, 175, 182, 184, 191, 196, 204, 209, 223, 227, 239, 242, 312, 322, 347, 359, 427, 473, 479, 524, 577, 587, 617, 619, 662, 672, 691, 714, 1630, 1641, 1644, 1645, 3464, 3471, 3510, 3517, 3540, 3540, 3556, 3570], "ζ = 1/2": [29, 43, 49, 58, 60, 64, 72, 73, 83, 86, 88, 97, 101, 102, 108, 113, 124, 128, 128, 130, 140, 140, 150, 151, 156, 159, 167, 176, 182, 183, 189, 196, 206, 209, 223, 227, 239, 241, 314, 321, 343, 360, 430, 474, 474, 521, 585, 595, 611, 620, 661, 670, 692, 717, 1628, 1642, 1643, 1645, 3465, 3470, 3512, 3514, 3539, 3540, 3554, 3568]}, "(0, 0, ζ)": {"ζ = 0": [0, 0, 0, 40, 61, 65, 68, 71, 77, 77, 79, 87, 95, 107, 110, 112, 125, 126, 126, 134, 139, 145, 147, 156, 161, 168, 168, 174, 180, 185, 192, 198, 205, 206, 223, 225, 241, 256, 311, 321, 347, 355, 422, 474, 483, 530, 558, 585, 616, 620, 659, 666, 684, 711, 1634, 1640, 1644, 1645, 3463, 3498, 3508, 3521, 3539, 3547, 3558, 3564], "ζ = 1/4*": [14, 18, 31, 44, 59, 65, 67, 71, 74, 77, 79, 90, 98, 105, 108, 110, 120, 124, 133, 134, 137, 146, 150, 154, 160, 164, 168, 170, 183, 187, 194, 199, 203, 206, 218, 233, 241, 256, 313, 321, 347, 354, 422, 470, 487, 530, 558, 587, 614, 620, 659, 666, 684, 710, 1634, 1640, 1644, 1645, 3463, 3496, 3509, 3520, 3539, 3546, 3557, 3565], "ζ = 1/2": [21, 26, 30, 53, 58, 65, 66, 74, 78, 79, 82, 92, 97, 97, 105, 110, 116, 124, 127, 135, 140, 148, 152, 155, 158, 160, 168, 168, 186, 192, 192, 196, 202, 206, 217, 238, 241, 255, 317, 318, 346, 354, 421, 468, 490, 530, 558, 589, 612, 620, 659, 666, 685, 710, 1634, 1640, 1644, 1645, 3463, 3494, 3509, 3520, 3539, 3545, 3556, 3564]}}, "density_of_states": {"bin_width_cm-1": 200, "percent_of_modes": [48, 15, 9, 9, 0, 0, 0, 0, 6, 0, 0, 0, 0, 0, 0, 0, 0, 12]}, "mean_frequency_cm-1": 730, "mean_frequency_by_element_cm-1": {"K": 97, "Mn": 159, "O": 380, "H": 1648, "Cl": 141}, "debye_temperature_of_the_mean_frequency_K": 1401, "widest_gap_cm-1": 1814, "branch_groups": [{"branches": 38, "range_cm-1": [0, 274], "kinetic_energy_percent": {"Cl": 47, "O": 20, "K": 16, "Mn": 14}}, {"branches": 2, "range_cm-1": [301, 322], "kinetic_energy_percent": {"O": 79}}, {"branches": 2, "range_cm-1": [341, 360], "kinetic_energy_percent": {"O": 62, "Mn": 25}}, {"branches": 1, "range_cm-1": [420, 432], "kinetic_energy_percent": {"H": 91}}, {"branches": 2, "range_cm-1": [460, 490], "kinetic_energy_percent": {"H": 95}}, {"branches": 1, "range_cm-1": [516, 530], "kinetic_energy_percent": {"H": 96}}, {"branches": 2, "range_cm-1": [557, 598], "kinetic_energy_percent": {"H": 94}}, {"branches": 2, "range_cm-1": [608, 626], "kinetic_energy_percent": {"H": 94}}, {"branches": 3, "range_cm-1": [655, 693], "kinetic_energy_percent": {"H": 94}}, {"branches": 1, "range_cm-1": [710, 717], "kinetic_energy_percent": {"H": 92}}, {"branches": 4, "range_cm-1": [1627, 1649], "kinetic_energy_percent": {"H": 93}}, {"branches": 2, "range_cm-1": [3463, 3498], "kinetic_energy_percent": {"H": 95}}, {"branches": 2, "range_cm-1": [3508, 3531], "kinetic_energy_percent": {"H": 96}}, {"branches": 4, "range_cm-1": [3539, 3591], "kinetic_energy_percent": {"H": 93}}], "zero_point_energy_meV_per_atom": 135.8, "vibrational_free_energy_meV_per_atom": {"50 K": 135, "100 K": 132, "200 K": 118, "298 K": 96, "600 K": -3, "1000 K": -184}, "vibrational_entropy_J_per_K_mol_atoms": {"50 K": 3.1, "100 K": 8.9, "200 K": 18.0, "298 K": 24.6, "600 K": 37.8, "1000 K": 48.4}, "isochoric_heat_capacity_J_per_K_mol_atoms": {"50 K": 5.6, "100 K": 10.9, "200 K": 15.4, "298 K": 17.5, "600 K": 20.0, "1000 K": 21.5}, "isochoric_specific_heat_at_298_K_J_per_g_K": 0.814, "mean_on_site_force_constant_N_per_m": {"K": 26, "Mn": 111, "O": 564, "H": 266, "Cl": 51}, "rms_displacement_along_one_axis_at_298_K_Å": null, "rms_displacement_along_one_axis_at_0_K_Å": null, "rms_displacement_by_axis_at_298_K_Å": null}, "ground_state": {"method": "r²SCAN+U", "program": "dft", "energy_above_hull_meV_per_atom": 0, "magnetic_order": "ferromagnetic", "kind_of_order_is_decided_in_this_method": false}, "notes_on_the_results": {"notes": ["The zone's boundary is listed only where a wave doubles the cell. The softest mode there has 44% of its kinetic energy on Cl, 24% on Mn, 17% on K and 14% on O.", "A mode at Γ or on the zone's boundary is too soft, beside the calculation's noise, to be sure of its frequency or that it's real, so the displacements are unsettled and may be far off, and the sums at 50 to 200 K are less sure than the rest.", "The forces are those of its calculated ferromagnetic order at 0 K.", "The remaining notes are on the crystal's structure and ground state.", "The magnetic order is undecided, since the lowest states are too close to rank with confidence.", "The gap depends on the order: in r²SCAN+U and on the same k-points, another state, with opposed spins and no net moment, has a gap that is 0.22 eV wider."]}, "run_times": {"this_property": ["r²SCAN+U single point, 298 runs (spin-polarised): from 9 s (22 atoms, 32 k-points) to 49 s (44 atoms, 16 k-points) on 16 vCPUs, summing to 1.9 h.", "PBEsol+U single point, 2 runs (22 atoms, spin-polarised): 9 s (36 k-points) and 18 s (120 k-points) on 16 vCPUs (AMD EPYC).", "PBEsol+U relaxation (22 atoms, 36 k-points, spin-polarised, 6 steps): 16 s on 16 vCPUs (AMD EPYC).", "PBEsol+U single point with band energies, 2 runs (22 atoms, 120 k-points, spin-polarised): 23 s (bands at 22 k-points) and 26 s (bands at 130 k-points) on 16 vCPUs (AMD EPYC).", "PBEsol+U DFPT permittivity and Born charges with their ground state (22 atoms, 36 k-points, further k-points of its own for the field's response, spin-polarised): 42 s on 16 vCPUs (AMD EPYC).", "phonopy, phonon spectrum and thermal properties from given force constants (22 atoms): 10 s on 4 vCPUs (AMD EPYC).", "phonopy, phonon density of states from given force constants (22 atoms): 5 s on 4 vCPUs (AMD EPYC).", "phonopy, phonon dispersion from given force constants (22 atoms): 2 s on 4 vCPUs (AMD EPYC).", "Together these used 31 vCPU-hours."]}}